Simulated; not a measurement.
{"formula": "Cs2NaInI4", "space_group": "P2/m", "property": "effective masses", "method": {"name": "r²SCAN+rVV10 without spin–orbit coupling or phonons, as the bare bands' conductivity masses, averaged over each edge's carriers at 300 K", "program": "The DFT code and BoltzTraP2 26.3.1", "known_error": "In our tests against HSE06 with spin–orbit coupling, r²SCAN's mean masses were 8% off for the electrons of 12 semiconductors and 13% off for the holes of nine, which were mostly too light."}, "notes": ["A carrier's mass is the harmonic mean over directions.", "The distance to the next band is the least at one k-point, among the states within 0.1 eV of the edge.", "Spin–orbit coupling on its heavy atoms can change the masses markedly.", "Coordinates of k are in the reciprocal axes of the conventional cell.", "The remaining notes are on the crystal's structure and ground state.", "The gap of a halide in r²SCAN+rVV10 is typically 25 to 35% too narrow, by our tests."], "structure": {"cell": {"a": 8.768, "b": 4.995, "c": 8.874, "beta": 108.63}, "sites": [["Cs", "1a", 0, 0, 0], ["Cs", "1e", 0.5, 0.5, 0], ["Na", "1f", 0, 0.5, 0.5], ["In", "1g", 0.5, 0, 0.5], ["I", "2m", 0.2254, 0, 0.708], ["I", "2n", 0.2492, 0.5, 0.2873]], "relaxed_in": "r²SCAN+rVV10", "starting_structure": "a calculated one from the Alexandria database"}, "values": {"electron_mass_mₑ": 0.6, "electron_masses_by_direction_mₑ": {"along b": 0.39, "at 7° from a": 0.56, "at 7° from the normal to the ab plane": 1.6}, "electron_density_of_states_mass_mₑ": 0.66, "effective_density_of_conduction_states_at_300_K_per_cm3": 1.4e+19, "conduction_bottom_at": "zone-boundary point k = (0, 0, 0.5)", "distance_to_the_next_conduction_band_eV": 0.7, "hole_mass_mₑ": 1.6, "hole_masses_by_direction_mₑ": {"at 4° from a": 0.94, "along b": 2.2, "at 4° from the normal to the ab plane": 3.0}, "hole_density_of_states_mass_mₑ": 2.3, "effective_density_of_valence_states_at_300_K_per_cm3": 8.5e+19, "valence_top_at": "zone-boundary point k = (0, 0.5, 0.5)", "distance_to_the_next_valence_band_eV": 1.21}, "ground_state": {"method": "r²SCAN+rVV10", "program": "dft", "energy_above_hull_meV_per_atom": 67, "magnetic_order": "none"}, "run_times": {"this_property": ["r²SCAN+rVV10 single point with band energies, 6 runs (8 atoms, 32 k-points): from 7 s (bands at 46 k-points) to 32 s (bands at 280 k-points) on 16 vCPUs (Intel Xeon), summing to 1.7 min.", "BoltzTraP2, band interpolation and Boltzmann transport (8 atoms, 3 bands, 668 irreducible k-points): 19 s on 4 vCPUs (AMD EPYC).", "Together these used 28 vCPU-minutes."]}}